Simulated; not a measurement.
{"formula": "Mn2Ir5SiB2", "space_group": "P4/mbm", "property": "electric field gradients and quadrupole couplings", "method": {"name": "r²SCAN", "program": "dft", "known_error": "These runs use the DFT code's usual PAW data, as the ground state did."}, "notes": ["The gradients are for atoms at rest. Vzz is the tensor's principal value of largest size. A coupling is the size of eQVzz/h, for the isotope's tabulated quadrupole moment Q (Stone, IAEA, INDC(NDS)-0833, 2021). A site's number counts its element's sites in the structure's order.", "Spin–orbit coupling is left out, which can move the gradients at and beside Ir. In our tests it moved some heavy elements' by next to nothing, and Bi's in Bi₂Se₃ by over half.", "The gradients are those of the magnetic state, whose order, uneven filling of the orbitals or slight distortion can give a site a gradient or an asymmetry that the structure's symmetry forbids. Where it makes a site's atoms differ, the largest is given. An NQR line leaves out the hyperfine field of that order, which would split it.", "The remaining notes are on the crystal's structure and ground state.", "r²SCAN can give a metal moments that are too large, or that the real one lacks, and can choose the wrong order."], "caution": "Some of these results are doubtful; see the notes after them.", "values": {"sites": {"Mn": {"Vzz_1e21_V_per_m2": 2.13, "asymmetry": 0.95, "isotope": "55Mn", "quadrupole_coupling_size_MHz": 17.0, "highest_NQR_line_MHz": 4.53}, "Ir1": {"Vzz_1e21_V_per_m2": -4.77, "asymmetry": 0.03, "Vzz_axis": "at right angles to c", "isotope": "191Ir", "quadrupole_coupling_size_MHz": 94.2, "highest_NQR_line_MHz": 47.1}, "Ir2": {"Vzz_1e21_V_per_m2": 2.85, "asymmetry": 0.78, "Vzz_axis": "at right angles to c", "isotope": "191Ir", "quadrupole_coupling_size_MHz": 56.3, "highest_NQR_line_MHz": 30.8}, "Si": {"Vzz_1e21_V_per_m2": 3.17, "asymmetry": 0.0}, "B": {"Vzz_1e21_V_per_m2": 0.17, "asymmetry": 0.75, "isotope": "11B", "quadrupole_coupling_size_MHz": 0.17, "highest_NQR_line_MHz": 0.093}}}, "structure": {"cell": {"a": 9.32, "c": 2.874}, "sites": [["Mn", "4g", 0.176, 0.676, 0], ["Ir", "2c", 0, 0.5, 0.5], ["Ir", "8j", 0.0715, 0.2086, 0.5], ["Si", "2a", 0, 0, 0], ["B", "4g", 0.3736, 0.8736, 0]], "relaxed_in": "r²SCAN", "starting_structure": "a calculated one from the Alexandria database"}, "ground_state": {"method": "r²SCAN", "program": "dft", "energy_above_hull_meV_per_atom": 0, "magnetic_order": "antiferromagnetic"}, "notes_on_the_results": {"notes": ["At Ir1, a coarser mesh of k-points changes the gradient by 8%.", "At Ir2, a coarser mesh of k-points changes the gradient by 17%.", "By Löwdin's projections in the DFT code, Ir1's d orbitals hold 7.95 electrons, and dxy + dx²−y² − (dxz + dyz)/2 − dz² is +0.22, with z along the axis of Vzz; Ir2's d orbitals hold 8.05 electrons, and dxy + dx²−y² − (dxz + dyz)/2 − dz² is −0.06, with z along the axis of Vzz. These counts move charge from anions to cations, so they compare only between sites with like neighbours, and to about 0.03 electron. A positive imbalance makes Vzz more positive, but uneven p orbitals, which aren't counted, often outweigh it.", "The gradient at Ir1 and Ir2 is less sure than the known error says.", "At Mn, Si and B, a coarser mesh of k-points may change the gradient by up to a quarter, or by 0.04 × 10²¹ V/m² where it is small.", "Where the asymmetry is near 1, Vzz's sign and axis say little."]}, "run_times": {"this_property": ["r²SCAN single point with electric field gradients (40 atoms, 192 k-points, spin-polarised): 2.7 min on 16 vCPUs (Intel Xeon).", "r²SCAN single point with electric field gradients on a coarser k-mesh as a check (40 atoms, 175 k-points, spin-polarised): 84 s on 16 vCPUs (Intel Xeon).", "r²SCAN single point (40 atoms, 180 k-points, spin-polarised): 2.7 min on 16 vCPUs (Intel Xeon).", "Together these used 1.8 vCPU-hours."]}}